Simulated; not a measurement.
{"formula": "VFe14Ir", "space_group": "Cmmm", "property": "relaxed structure and formation energy", "method": {"name": "r²SCAN", "program": "dft", "known_error": "On magnetic metals in our tests, it missed measured formation enthalpies by 0.08 eV per atom and volumes by 2% on average. Its competing phases and elements may have used any of our builds. Put on one zero, their energies agreed within 0.13 meV per atom in nine of ten, but about one magnetic run in fifty ended in another state."}, "notes": ["A learned potential took the relaxation's first steps, and DFT finished it. No distortion of lower symmetry was looked for, except any that an order of spins or orbitals brings, so the crystal may be unstable against one.", "The values with spin–orbit coupling rest on a further run, with no atom moved and the spins started along c. All the others leave it out.", "The hull is built from a list of measured and predicted phases of these elements, in the same method. Most of those were relaxed by a learned potential and then loosely by DFT, which in a few left the potential's cell as it was.", "In our tests the cohesive energies of 22 transition metals missed by 0.4 eV per atom on average, and a compound carries its elements' errors in proportion.", "The states at the Fermi level are averaged over about 0.1 eV.", "A label such as Fe1 counts that element's sites, in the structure's order.", "The formation energy is relative to bcc V, ferromagnetic bcc Fe and fcc Ir.", "Our list of phases has no other structure of this formula, so none was compared.", "r²SCAN puts the magnetic metals Cr, Fe and Co too low in energy beside many of their compounds, so one that has been made can seem unstable, most of all where that element is among its competing phases. In our tests, the formation energies of CoSb, Co₂P, Zr₂Co, HfCo₂, FeGe, FeSi and Cr₃Si lay about 0.1 to 0.2 eV per atom above measured ones, but those of Pt's alloys with Cr or Fe (CrPt₃, FePt, FePt₃ and Fe₃Pt) lay about as far below.", "r²SCAN can give a metal moments that are too large, or that the real one lacks, and can choose the wrong order."], "values": {"formation_energy_eV_per_atom": -0.089, "energy_above_hull_meV_per_atom": 0, "cohesive_energy_eV_per_atom": 4.91, "band_gap_eV": 0.0, "states_at_fermi_level_per_eV_per_atom": 0.52, "unenhanced_sommerfeld_coefficient_mJ_per_K2_per_mol_of_atoms": 1.23, "density_g_per_cm3": 8.83, "volume_Å3_per_atom": 12.04, "magnetic_order": "ferrimagnetic", "kind_of_order_is_decided_in_this_method": true, "net_moment_μB_per_formula_unit": 35.11, "formation_energy_with_spin_orbit_eV_per_atom": -0.089, "band_gap_with_spin_orbit_eV": 0.0, "states_at_fermi_level_with_spin_orbit_per_eV_per_atom": 0.51, "dimensions_of_bonding": 3, "is_polar": false, "nearest_neighbours_Å": {"Fe–Fe": 2.44, "Fe–Ir": 2.51, "V–Fe": 2.51}, "neighbours": {"V": "12 Fe (4 at 2.51, 4 at 2.53 and 4 at 2.91 Å) and 2 Ir at 2.88 Å", "Fe1, Fe2 and Fe4": "14 Fe (8 at 2.44 to 2.51 and 6 at 2.86 to 2.88 Å)", "Fe3": "10 Fe (4 at 2.51, 2 at 2.88 and 4 at 2.93 Å), 2 V at 2.51 Å and 2 Ir at 2.51 Å", "Fe5": "12 Fe (8 at 2.48 to 2.51 and 4 at 2.87 to 2.88 Å), 1 Ir at 2.90 Å and 1 V at 2.91 Å", "Fe6": "12 Fe (6 at 2.44 to 2.51 and 6 at 2.86 to 2.93 Å), 1 V at 2.53 Å and 1 Ir at 2.54 Å", "Ir": "12 Fe (4 at 2.51, 4 at 2.54 and 4 at 2.90 Å) and 2 V at 2.88 Å"}, "lowest_mixture_of_other_formulas": [{"formula": "Fe7Ir", "space_group": "Im-3m", "share_of_atoms": 0.5, "formation_energy_eV_per_atom": -0.096, "structure_is_by_analogy": true}, {"formula": "VFe7", "space_group": "I4/mmm", "share_of_atoms": 0.5, "formation_energy_eV_per_atom": -0.08, "structure_is_from": "our own calculations"}], "energy_above_that_mixture_meV_per_atom": -1}, "structure": {"cell": {"a": 5.764, "b": 8.218, "c": 8.135}, "sites": [["V", "2a", 0, 0, 0], ["Fe", "2c", 0.5, 0, 0.5], ["Fe", "2d", 0, 0, 0.5], ["Fe", "4e", 0.25, 0.25, 0], ["Fe", "4f", 0.25, 0.25, 0.5], ["Fe", "8n", 0, 0.2508, 0.2524], ["Fe", "8o", 0.2477, 0, 0.2562], ["Ir", "2b", 0.5, 0, 0]], "relaxed_in": "r²SCAN", "before_relaxation": {"source": "a calculated one from the Alexandria database", "space_group": "Cmmm", "cell": {"a": 5.741, "b": 8.166, "c": 8.124}, "sites": [["V", "2a", 0, 0, 0], ["Fe", "2c", 0.5, 0, 0.5], ["Fe", "2d", 0, 0, 0.5], ["Fe", "4e", 0.25, 0.25, 0], ["Fe", "4f", 0.25, 0.25, 0.5], ["Fe", "8n", 0, 0.2508, 0.2519], ["Fe", "8o", 0.2459, 0, 0.2552], ["Ir", "2b", 0.5, 0, 0]]}}, "run_times": {"relaxation_and_ground_state": ["The learned potential PET-OMat, first guess at the structure, which DFT may not use (16 atoms): 10 s on 4 vCPUs (Intel Xeon).", "r²SCAN single point (16 atoms, 48 k-points, spin-polarised): 88 s on 4 vCPUs (Intel Xeon).", "r²SCAN single point, 3 runs (16 atoms, 256 k-points, spin-polarised, light settings): 61 to 84 s each on 16 vCPUs (Intel Xeon), summing to 3.6 min.", "r²SCAN relaxation, 3 runs (16 atoms, spin-polarised): from 29 s (240 k-points, 7 steps) to 70 s (240 k-points, 6 steps) on 16 vCPUs, summing to 2.3 min.", "r²SCAN single point (16 atoms, 256 k-points, light settings): 36 s on 4 vCPUs (Intel Xeon).", "r²SCAN single point, 88 runs (spin-polarised): from 9 s to 2.1 min (both of those: 16 atoms, 256 k-points, light settings) on 16 vCPUs, summing to 58 min.", "r²SCAN single point with band energies (16 atoms, 1,024 k-points, bands at 193 k-points, spin-polarised): 2.2 min on 16 vCPUs (Intel Xeon).", "r²SCAN single point with density of states (16 atoms, 108 k-points, 864-point k-mesh for the density of states, spin-polarised): 39 s on 16 vCPUs (Intel Xeon).", "r²SCAN+SOC single point with density of states (16 atoms, 108 k-points, 864-point k-mesh for the density of states): 56 s on 16 vCPUs (AMD EPYC).", "Together these used 18 vCPU-hours."]}}